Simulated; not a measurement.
{"subject": "The resistance of narrow polycrystalline lines, built up from calculated scattering by phonons, walls and grain boundaries", "material": "CoSi2", "structure_type": "fluorite", "space_group": "Fm-3m (225)", "assumed_line": "The line is assumed, and isn't taken from a real process. It fills a rectangular trench twice as deep as it's wide, at 295 K. Any liner covers both sides and the floor, and carries no current. The conductor is pure and fully ordered. Its grains are randomly oriented, each fills the whole section, and they meet on flat boundaries at right angles to the line. Unless stated, a grain is as long as the conductor is wide, and all four walls scatter every electron diffusely. What liner a conductor really needs isn't calculated.", "method": {"phonons": "Plane-wave PAW DFT, in r²SCAN, PBEsol and LAK (the meta-GGA of Lebeda, Aschebrock and Kümmel), of which the first is the main method. Each functional that has a value relaxed the perfect crystal at 0 K, without spin–orbit coupling, and the linearised Boltzmann equation was solved with its harmonic phonons and their couplings. That leaves out thermal expansion, anharmonicity, point defects, and scattering by other electrons or by spins. The program warns that its PAW datasets aren't fitted to LAK, but in five crystals ones made in the run, with relaxed cores, changed that bulk resistivity by under 0.3%.", "walls": "The section was then solved on the bulk's Fermi surface in the relaxation-time approximation, with each state's transport time from the nearest patch of that solution. Resistivities are averaged over 192 orientations, as for long grains in series. Surface states, confinement and changes of width along the line are left out, so a conductor under 5 nm wide gets no value.", "boundaries": "A boundary's specific resistance is from its Landauer transmission at 300 K in the same functional, less the perfect crystals' ballistic resistance, on a structure that r²SCAN relaxed at its own lattice from learned potentials' proposals. The mean is over clean, asymmetric, high-angle boundaries, drawn at random from those that fit a small cell. So it has no twin, low-angle boundary or impurity, unlike a real line's. The search may have missed a boundary's lowest form. All methods share a conductor's boundaries, so their agreement leaves out that sample's error.", "sum": "That mean, divided by the grains' length, is added to the single crystals' resistivity, by Matthiessen's rule. The resistance is that sum divided by the conductor's area inside any liner. Nothing is fitted to a measurement. In a test of that rule, free electrons with four metals' paths were traced through planes of the same transmission in a 12 nm trench. The lines came out about 3 to 13% over the sum if the planes passed all angles alike, most of all copper's, and 8 to 13% under it if they were smooth thin barriers, which reflect more at grazing angles.", "runs": "The table of runs leaves out the boundaries', the faces' and any other conductor's."}, "lab_checks": {"whole_lines": "No whole line was compared with a measurement. Its parts' methods were, on some conductors, and their errors carry over, not necessarily alike in each conductor.", "bulk": "This method missed its lab check. At room temperature the main method differed from the measured phonon-limited resistivities of 10 compounds by a factor of 1.6 on average (7 too low). Studies of one compound can differ by 70%. It differed from 16 less certain values, most of which include defects' resistance, by a factor of 1.9 on average (15 too low).", "diffuse_walls": "This model passed its lab check on elemental metals' films. With diffuse faces the main method differed from 16 measured rises in resistivity of thin single-crystal films, of 6 elemental metals and nearly all from one laboratory, by 39% on average (12 too low), where our limit for passing is 50%, and gave about half of the one magnet's. It differed from 12 less certain values by a factor of 1.5 on average. An earlier study of this model missed a stricter limit on more films. Lines are unchecked. No compound has a firm check.", "elements'_general_boundaries": "This method missed its lab check. As a share of what measured polycrystals show for each boundary crossed, which is itself uncertain by up to twofold, the median resistance of three to five clean general boundaries was about 110% in Al, 30% in Cu and 30% in Ni. Against less certain measurements it was about 110% in Ag, 50% in Au and 90% in Mo. In Zn the search gave too few boundaries to compare. Earlier studies by this method missed too, as real boundaries in bulk metals resisted more than the calculated ones.", "elements'_coincidence_boundaries": "This method missed its lab check. As a share of what measured polycrystals show for each boundary crossed, which is itself uncertain by up to twofold, the median resistance of clean coincidence boundaries was about 90% in Al, 20% in Cu and 20% in Ni. Against less certain measurements it was about 50% in Au and 80% in Mo. Aluminium's coherent twin resisted 9 times as much as in its one measurement, in each of two programs. Earlier studies by this method missed too, as real boundaries in bulk metals resisted more than the calculated ones.", "compounds'_boundaries": "We found no usable measurement of the resistance of a boundary or fault in such a compound. On elemental metals' clean boundaries this method missed its lab check, as in earlier studies, since real polycrystals resisted up to several times as much."}, "our_tests": "In r²SCAN, this crystal's films and square lines of 5 to 20 nm on the Cartesian axes differ by up to 0.4% between the relaxation-time approximation and a fuller solution.", "doubts": ["Some of these results are doubtful; see the notes after them."], "calculated_inputs": {"r²SCAN": {"bulk_resistivity_averaged_over_directions_uOhm_cm": 8.76, "bulk's_current_weighted_mean_free_path_nm": 11.3, "boundaries_calculated": 20, "their_mean_specific_resistance_fOhm_m2": 2.35, "its_standard_error_percent": 4.0, "their_least_and_most_fOhm_m2": [1.86, 3.34]}, "PBEsol": {"bulk_resistivity_averaged_over_directions_uOhm_cm": 8.92, "bulk's_current_weighted_mean_free_path_nm": 11.0, "boundaries_calculated": 20, "their_mean_specific_resistance_fOhm_m2": 2.23, "its_standard_error_percent": 3.8, "their_least_and_most_fOhm_m2": [1.78, 3.06]}, "LAK": {"bulk_resistivity_averaged_over_directions_uOhm_cm": 10.2, "bulk's_current_weighted_mean_free_path_nm": 9.87, "boundaries_calculated": 20, "their_mean_specific_resistance_fOhm_m2": 2.47, "its_standard_error_percent": 4.1, "their_least_and_most_fOhm_m2": [1.94, 3.62]}}, "trench_widths_nm": [6, 8, 10, 12, 15, 20, 30, 50], "resistivity_with_no_liner_in_r²SCAN_by_width_uOhm_cm": {"phonons": 8.76, "walls": [11.3, 8.4, 6.66, 5.5, 4.34, 3.19, 2.06, 1.19], "boundaries": [39.1, 29.3, 23.5, 19.6, 15.6, 11.7, 7.82, 4.69], "whole": [59.2, 46.5, 38.9, 33.8, 28.7, 23.7, 18.6, 14.6]}, "resistance_by_width_Ohm_per_um": {"with no liner": {"r²SCAN": [8220, 3630, 1940, 1170, 639, 296, 104, 29.3], "PBEsol": [7940, 3520, 1890, 1140, 623, 290, 102, 29.1], "LAK": [8730, 3880, 2080, 1260, 690, 322, 114, 32.7]}, "with a 0.5 nm liner": {"r²SCAN": [11900, 4760, 2400, 1390, 729, 326, 110, 30.3], "PBEsol": [11500, 4600, 2330, 1350, 711, 319, 108, 30.1], "LAK": [12700, 5070, 2560, 1490, 787, 354, 121, 33.8]}, "with a 1 nm liner": {"r²SCAN": [null, 6480, 3030, 1680, 841, 360, 117, 31.3], "PBEsol": [null, 6270, 2930, 1630, 819, 352, 115, 31.1], "LAK": [null, 6890, 3230, 1800, 905, 391, 128, 34.9]}, "with a 2 nm liner": {"r²SCAN": [null, null, 5350, 2600, 1160, 448, 133, 33.6], "PBEsol": [null, null, 5170, 2520, 1130, 438, 131, 33.3], "LAK": [null, null, 5690, 2770, 1240, 485, 146, 37.4]}}, "in_a_12_nm_trench_with_a_1_nm_liner": {"resistance_by_the_grains'_length_Ohm_per_um": {"a third of the conductor's width": {"r²SCAN": 3720, "PBEsol": 3570, "LAK": 3940}, "the conductor's width": {"r²SCAN": 1680, "PBEsol": 1630, "LAK": 1800}, "three times the conductor's width": {"r²SCAN": 997, "PBEsol": 983, "LAK": 1080}, "endless": {"r²SCAN": 657, "PBEsol": 660, "LAK": 724}}, "range_across_methods_at_the_usual_length_as_percent_of_their_mean": 9.9}, "in_a_12_nm_trench_with_calculated_walls": {"method": "DFT gave the Bloch states' reflections at one face under a thin layer, which a learned potential quenched and DFT relaxed, and from those the share of their drift that a thick film loses there (1 for a diffuse face). One minus that is taken as Fuchs' specularity on all four walls of every grain, whatever their orientations, and a loss over 1 is extrapolated. That is only a rough guide, above all where the conductor is narrower than its mean free path.", "lab_check": "This method missed its lab check. The main method differed from 14 measured rises in resistivity of thin single-crystal films, of 6 elemental metals, by a factor of 1.8 on average (all too low), with a guessed roughness or cover and the other face diffuse. In the one magnet it was over fourfold too low. It differed from 12 measured effects of covering or roughening a face by a factor of 2.0 on average, and on differences between one metal's covers did hardly better than predicting none. Nearly all of those measurements are from one laboratory. No compound has a firm check. Earlier calculations of scattering at faces missed too.", "walls": [{"face": "CoSi2(111), ending in Si that lies 0.77 Å above the next layer, of Co, under a thin quenched layer of TaN", "trench_has": "a 1 nm liner", "r²SCAN": {"drift_lost": 0.74, "in_each_sample": [0.77, 0.71], "whole_line's_resistance_against_that_with_diffuse_walls_percent": -5}, "PBEsol": {"drift_lost": 0.76, "in_each_sample": [0.79, 0.74], "whole_line's_resistance_against_that_with_diffuse_walls_percent": -5}, "LAK": {"drift_lost": 0.72, "in_each_sample": [0.75, 0.69], "whole_line's_resistance_against_that_with_diffuse_walls_percent": -5}}]}, "against_copper": {"about": "Copper's line is calculated likewise, in the same trench and functional, from 24 boundaries. Where a ratio stays near 1, a small error moves the widths a long way. Copper's calculated boundaries resist several times less than measured polycrystals imply, and some other metals' came nearer, so a comparison may well favour copper. An equal error in two conductors wouldn't cancel.", "with no liner, against copper with a 2 nm liner, in trenches of 9 to 50 nm": {"resistance_over_copper's_in_r²SCAN_by_width": [null, null, 1.8, 2.21, 2.67, 3.19, 3.78, 4.34], "trench_widths_at_which_it_resists_less_nm": {"r²SCAN": "none", "PBEsol": "none", "LAK": "none"}, "those_in_r²SCAN_if_boundaries_resisted_three_times_as_much": {"in both": "none", "in copper alone": "9"}}, "with a 0.5 nm liner, against copper with a 2 nm liner, in trenches of 9 to 50 nm": {"resistance_over_copper's_in_r²SCAN_by_width": [null, null, 2.22, 2.62, 3.05, 3.51, 4.02, 4.49], "trench_widths_at_which_it_resists_less_nm": {"r²SCAN": "none", "PBEsol": "none", "LAK": "none"}, "those_in_r²SCAN_if_boundaries_resisted_three_times_as_much": {"in both": "none", "in copper alone": "none"}}, "with a 1 nm liner, against copper with a 2 nm liner, in trenches of 9 to 50 nm": {"resistance_over_copper's_in_r²SCAN_by_width": [null, null, 2.8, 3.16, 3.52, 3.88, 4.27, 4.64], "trench_widths_at_which_it_resists_less_nm": {"r²SCAN": "none", "PBEsol": "none", "LAK": "none"}, "those_in_r²SCAN_if_boundaries_resisted_three_times_as_much": {"in both": "none", "in copper alone": "none"}}, "with no liner, against copper with a 1 nm liner, in trenches of 7 to 50 nm": {"resistance_over_copper's_in_r²SCAN_by_width": [null, 2.7, 3.08, 3.34, 3.63, 3.94, 4.3, 4.65], "trench_widths_at_which_it_resists_less_nm": {"r²SCAN": "none", "PBEsol": "none", "LAK": "none"}, "those_in_r²SCAN_if_boundaries_resisted_three_times_as_much": {"in both": "none", "in copper alone": "none"}}, "with a 1 nm liner, against copper with a 1 nm liner, in trenches of 7 to 50 nm": {"resistance_over_copper's_in_r²SCAN_by_width": [null, 4.83, 4.79, 4.78, 4.78, 4.8, 4.86, 4.98], "trench_widths_at_which_it_resists_less_nm": {"r²SCAN": "none", "PBEsol": "none", "LAK": "none"}, "those_in_r²SCAN_if_boundaries_resisted_three_times_as_much": {"in both": "none", "in copper alone": "none"}}}, "conventional_cell_by_method": {"r²SCAN": {"a_A": 5.3155}, "PBEsol": {"a_A": 5.3124}, "LAK": {"a_A": 5.3511}}, "primitive_cell_in_r²SCAN": {"vectors_A": [[0.0, 2.6578, 2.6578], [2.6578, 0.0, 2.6578], [2.6578, 2.6578, 0.0]], "fractional_sites": [["Co", 0.0, 0.0, 0.0], ["Si", 0.25, 0.25, 0.25], ["Si", 0.75, 0.75, 0.75]]}, "notes_on_the_results": {"doubts": ["At 11 of its 20 boundaries, in one method or more, a crystal's potential in the slab strays from its bulk's by over 0.15 eV somewhere, so the slab may be too short.", "At 1 of its 20 boundaries one functional or more finds a lower state with magnetic moments, but the structure and the resistance have no spin.", "At 7 of its 20 boundaries the cell's grains are distorted to their middles, so a longer cell may give another value."]}, "run_times": ["r²SCAN relaxation of the crystal, with a search for lower electronic states, in the DFT code (3 atoms): 21 s on 16 vCPUs (AMD EPYC).", "PBEsol relaxation of the crystal, with a search for lower electronic states, in the DFT code (3 atoms): 14 s on 32 vCPUs (AMD EPYC).", "LAK relaxation of the crystal, with a search for lower electronic states, in the DFT code (3 atoms): 24 s on 32 vCPUs (AMD EPYC).", "r²SCAN phonons and phonon-limited resistivity, in the DFT code (3 atoms): 236 s on 32 vCPUs (AMD EPYC).", "PBEsol phonons and phonon-limited resistivity, in the DFT code (3 atoms): 171 s on 32 vCPUs (AMD EPYC).", "LAK phonons and phonon-limited resistivity, in the DFT code (3 atoms): 316 s on 32 vCPUs (AMD EPYC)."]}